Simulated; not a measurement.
{"formula": "Ni2PtGe", "space_group": "P4/mmm", "property": "relaxed structure and formation energy", "method": {"name": "r²SCAN", "program": "dft", "known_error": "On alloys and other crystals with few anions or none in our tests, it missed measured formation enthalpies by 0.05 eV per atom and volumes by 1.5% on average. Its competing phases and elements may have used any of our builds. Put on one zero, their energies agreed within 0.13 meV per atom in nine of ten, but about one magnetic run in fifty ended in another state."}, "notes": ["A learned potential took the relaxation's first steps, and DFT finished it. No distortion of lower symmetry was looked for, except any that an order of spins or orbitals brings, so the crystal may be unstable against one.", "The values with spin–orbit coupling rest on a further run, with no atom moved. All the others leave it out.", "The hull is built from a list of measured and predicted phases of these elements, in the same method. Most of those were relaxed by a learned potential and then loosely by DFT, which in a few left the potential's cell as it was.", "In our tests the cohesive energies of 22 transition metals missed by 0.4 eV per atom on average, and a compound carries its elements' errors in proportion.", "The states at the Fermi level are averaged over about 0.1 eV.", "The formation energy is relative to ferromagnetic fcc Ni, fcc Pt and diamond Ge.", "Our list of phases has no other structure of this formula, so none was compared."], "values": {"formation_energy_eV_per_atom": -0.272, "energy_above_hull_meV_per_atom": 17, "cohesive_energy_eV_per_atom": 4.99, "band_gap_eV": 0.0, "states_at_fermi_level_per_eV_per_atom": 0.36, "unenhanced_sommerfeld_coefficient_mJ_per_K2_per_mol_of_atoms": 0.85, "density_g_per_cm3": 12.81, "volume_Å3_per_atom": 12.48, "magnetic_order": "none", "formation_energy_with_spin_orbit_eV_per_atom": -0.264, "band_gap_with_spin_orbit_eV": 0.0, "states_at_fermi_level_with_spin_orbit_per_eV_per_atom": 0.38, "dimensions_of_bonding": 3, "is_polar": false, "nearest_neighbours_Å": {"Ni–Ge": 2.6, "Ni–Pt": 2.6}, "neighbours": {"Ni": "4 Pt at 2.60 Å, 4 Ge at 2.60 Å and 4 Ni at 2.61 Å [cuboctahedron]", "Pt": "8 Ni at 2.60 Å and 4 Ge at 2.61 Å [cuboctahedron]", "Ge": "8 Ni at 2.60 Å and 4 Pt at 2.61 Å [cuboctahedron]"}, "shortest_distances_of_other_pairs_Å": {"Pt–Pt": 3.65, "Ge–Ge": 3.65}, "lowest_mixture_of_other_formulas": [{"formula": "NiPtGe", "space_group": "P4/nmm", "share_of_atoms": 0.6, "formation_energy_eV_per_atom": -0.371, "structure_is_by_analogy": true}, {"formula": "Ni3Ge", "space_group": "Pm-3m", "share_of_atoms": 0.2, "formation_energy_eV_per_atom": -0.244, "structure_is_from": "the Materials Project"}, {"formula": "Ni3Pt", "space_group": "Pm-3m", "share_of_atoms": 0.2, "formation_energy_eV_per_atom": -0.09, "structure_is_from": "the Materials Project"}], "energy_above_that_mixture_meV_per_atom": 17}, "structure": {"cell": {"a": 3.698, "c": 3.651}, "sites": [["Ni", "2e", 0, 0.5, 0.5], ["Pt", "1a", 0, 0, 0], ["Ge", "1c", 0.5, 0.5, 0]], "relaxed_in": "r²SCAN", "before_relaxation": {"source": "a calculated one from the Alexandria database", "space_group": "P4/mmm", "cell": {"a": 3.738, "c": 3.698}, "sites": [["Ni", "2e", 0, 0.5, 0.5], ["Pt", "1a", 0, 0, 0], ["Ge", "1c", 0.5, 0.5, 0]]}}, "notes_on_the_results": {"notes": ["The relaxed crystal is itself among the listed phases, one from Alexandria.", "No lower state came from starting with parallel or opposed spins."]}, "run_times": {"relaxation_and_ground_state": ["The learned potential PET-OMat, first guess at the structure, which DFT may not use (4 atoms): 9 s on 4 vCPUs (AMD EPYC).", "r²SCAN single point, 10 runs: from 6 s (4 atoms, 600 k-points, light settings) to 18 s (8 atoms, 300 k-points, spin-polarised, light settings) on 4 vCPUs (AMD EPYC), summing to 1.9 min.", "r²SCAN relaxation (4 atoms, 686 k-points, 5 steps): 11 s on 4 vCPUs (AMD EPYC).", "r²SCAN relaxation (4 atoms, 4,056 k-points, 5 steps): 12 s on 16 vCPUs (AMD EPYC).", "r²SCAN single point with band energies (4 atoms, 864 k-points, bands at 370 k-points): 10 s on 4 vCPUs (AMD EPYC).", "r²SCAN single point with density of states (4 atoms, 2,662 k-points): 12 s on 4 vCPUs (AMD EPYC).", "r²SCAN+SOC single point with density of states (4 atoms, 2,662 k-points): 15 s on 16 vCPUs (AMD EPYC).", "Together these used 18 vCPU-minutes."]}}